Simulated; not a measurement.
{"title": "Selective deposition: binding and first reactions of SiMe₂(NMe₂)₂ [bis(dimethylamino)dimethylsilane] on Cu₂O(100) with 5.6 bridging OH per nm² (a model of copper's native oxide)", "notation": "A star marks what is bound to the surface. Me is methyl and NMe₂ is dimethylamido.", "series": [{"series": "Selective deposition: SiMe₂(NMe₂)₂ [bis(dimethylamino)dimethylsilane] on each surface", "what_changes": "the surface"}, {"series": "Selective deposition: each inhibitor on Cu₂O(100) with 5.6 bridging OH per nm² (a model of copper's native oxide)", "what_changes": "the inhibitor"}], "method": {"slab": "The slab was cut from the bulk crystal, with 4 planes of Cu, and an H on each outer O of both sides, so that every Cu is Cu(I) with two bonds. The whole slab was relaxed, and its lower half then held. Three anneals of 1.5 ps from 550 K in r²SCAN+rVV10 found no lower form. For this record DFT relaxed all but the 56 held atoms of the slab's 120 (Cu₆₄H₁₆O₄₀), in a periodic cell of 11.96 by 11.96 Å at 90° (1.43 nm²) that is 30 Å high.", "dft": "Plane-wave PAW DFT, with a cutoff of 540 eV (around which the plane waves fade out), the Γ point alone, Gaussian smearing of 0.01 eV and a dipole correction. Each gas is one molecule in a box, at the same cutoff. Structures were converged on r²SCAN+rVV10's own forces, to 0.03 eV/Å unless a doubt says otherwise, by our optimiser, in which a learned potential only chooses the next point. Each energy is then a single point with a search for lower electronic states, magnetic ones included. The values in HSE06-D3(BJ), optB88-vdW and rev-vdW-DF2 are such single points on r²SCAN+rVV10's structures, and not those methods' own minima or saddles. ωB97M-V was run only where r²SCAN+rVV10 gives the slab a gap of over 1.2 eV in all the states concerned.", "search_for_poses": "Poses of the whole molecule were proposed by the learned potential PET-MAD-S 1.6.0 and another learned potential, from 240 starts and by brief heating. DFT relaxed 6 of the lowest. The bound state is the lowest that stayed whole, of those and of the reactions' own starts, and a lower one may exist.", "search_for_reactions": "The sorts of reaction were chosen by rule, from the molecule's groups and the face's sites. Each was searched with the potential PET-MAD (PET-MAD-S 1.6, learned from r²SCAN without spin), with D3(BJ) added, from many docked starts at a few sites of each kind and from the lowest poses, by climbing from half-made bonds and by driving them. A second search with a learned potential proposed further paths. DFT followed the likeliest paths of the likeliest sorts, going by their tops and by how firmly their products are held. A product is its own path's, and a lower one may lie at another site. A saddle has a negative curvature in DFT, and was followed down on both sides. No barrier was searched for between the gas, the bound state and a path's own start. A lower path, or another reaction altogether, may exist.", "warnings": "The optimiser's points go through the program's interface for dynamics, which can warn of a trajectory's energy whenever the search jumps to an unrelated structure. A real change of electronic state at a given structure shows against its single point, and is then listed as a doubt.", "states": "All of these are r²SCAN+rVV10's, unless a key names another method. An atom's number is its place in the cell, and a bonded neighbour is any atom within about 1.3 times the sum of the covalent radii, which at a saddle can be a mere contact. Energies count from the surface before the step, with any arriving gas far away. An imaginary wavenumber is from DFT's curvature along a direction that the optimiser's model gave, so its size is a lower limit. A slab's gap and edges are those of the whole thin slab at its k-points, surface states and underside included, so they aren't the material's own. Where a molecule has no bound empty level, its LUMO is a state of its box. The dipole is the whole cell's, and is positive where its positive end is on top. Lists of vibrations hold the other atoms still, and so can give a smaller imaginary one. Positions are those of the molecule and the atoms that hold it, with the vacuum along +z."}, "known_errors": ["This method's transition states missed our check against measurements: r²SCAN+rVV10 put 18 of 19, mostly of small molecules on silicon and metals, lower against the gas than experiments do, and was off by 0.38 eV on average (76% of their mean size, or 3.7 decades in a rate at 250 °C), and rev-vdW-DF2 by 0.30 eV (59%). A second check judged r²SCAN+rVV10's mean errors by pass marks that we fixed beforehand. Its measurements are mostly of small molecules, and its desorptions mostly of weakly bound ones, near 200 K. The 55 free-energy barriers to desorption from metals were 22% off, mostly too high, which passes, but is no better than guessing one value for all (rev-vdW-DF2 was 30% off, mostly too low, and misses). Without Au and Ag r²SCAN+rVV10's error is 32%, which would miss. The 31 on bare oxides and graphite were 18% off, which passes (rev-vdW-DF2 was 29% off, and misses). The 20 prefactors of desorption were 1.5 decades off, mostly too high, which only just passes, but is no better than guessing one value for all. The 16 free-energy barriers to a first reaction on metals were 26% off, mostly too low, which misses (rev-vdW-DF2 was 26% off, mostly too low, and misses). The 14 free-energy barriers to a layer's decomposition on metals were 51% off, mostly too high, which misses, and is no better than guessing one value for all (rev-vdW-DF2 was 50% off, and misses). The worst was four times too high, in a perfect layer that left its fragments no free site, and 3 more layers gave no value. The 10 chances that a precursor reacts at a collision were 4.2 decades off, too high in 8, which misses, and is no better than guessing one value for all (rev-vdW-DF2 was 4.0 decades off, too high in 8, and misses). About half of those references are our estimates from the dose that saturates a face, whereas the calculation is for its best site. The 12 chances that H₂ or CH₄ reacts at a collision with a metal were 1.6 decades off, too high in 12, which passes (rev-vdW-DF2 was 1.0 decades off, too high in 10, and passes). The 43 full layers' densities were 27% off, which misses. On metals the outcome was right for 42 of 43 molecules that react on heating, and 18 of 27 that leave whole, which misses. Another 5 of its slowest cases hadn't ended. No rate was checked for a precursor of Mo, Ru or Hf, on a native oxide, or for any precursor on a layer.", "In r²SCAN+rVV10, 39 bound states moved by 0.02 eV on average (1% of the binding), and by 0.2 eV at most. The tops of 34 fastest reactions moved by 0.11 eV (11% of the barrier): four were lower by 0.1 to 0.5 eV, and three were higher, the worst by 0.8 and 1.2 eV. Once a slower reaction's top fell by 0.5 eV, which made it the fastest. Both searches share their potentials and their rules for sites, so they can miss the same path.", "Outside the rates, energies are electronic ones, extrapolated to no smearing, with no zero-point, thermal or entropy terms and no spin–orbit coupling. They hold for this slab and coverage, and the slab's size wasn't varied for this case.", "The face is one ideal slab, without steps, defects or impurities other than any that its description names, and it carries one such molecule in each cell.", "These are calculated steps on ideal slabs, and no forecast of whether or where a film grows, even where the methods agree. A rule that we built on such steps called 22 of 50 published cases of selective deposition rightly (44%), where always saying “no selectivity” gets 25."], "doubts": ["A real native oxide is disordered, can have Cu(II) at its top, and has the metal beneath it. This slab has none of those, and no Cu that lacks a bond."], "binding": {"value": {"quantity": "adsorption energy, which is negative where it binds. With its sign turned it's the barrier to desorption, if none lies in the way of adsorption", "eV": {"r²SCAN+rVV10": -1.06, "HSE06-D3(BJ)": -1.1, "optB88-vdW": -1.11, "rev-vdW-DF2": -0.87}, "agreement": "The slab's 4 methods with dispersion agree on the sign, and span 0.24 eV, or 23% of r²SCAN+rVV10's value."}, "relaxed_poses_above_the_lowest_in_r²SCAN+rVV10_eV": "0.00, 0.05, 0.05, 0.05, 0.05, 0.13. These are the relaxations' own energies, before any search for a lower magnetic state.", "held_by": "2 hydrogen bonds between its N and the face's H", "shortest_distances_Å": {"its N to the face's H": 1.83}, "states": {"the surface alone": {"bonded_neighbours_Å": {"H114": "O98 0.97", "H117": "O101 0.97"}, "bader_charges_e": {"H114": 0.57, "H117": 0.57}, "gap_eV": {"r²SCAN+rVV10": 1.15, "HSE06-D3(BJ)": 2.39}, "band_edges_from_the_vacuum_eV": {"r²SCAN+rVV10": {"highest_filled": -4.16, "lowest_empty": -3.0}, "HSE06-D3(BJ)": {"highest_filled": -4.9, "lowest_empty": -2.51}}, "dipole_e_Å": 0.01}, "the free molecule": {"bonded_neighbours_Å": {"Si121": "N131 1.72, N140 1.72, C122 1.87, C126 1.87", "N131": "C132 1.45, C130 1.45, Si121 1.72", "N140": "C139 1.45, C141 1.45, Si121 1.72"}, "bader_charges_e": {"Si121": 3.08, "N131": -1.53, "N140": -1.53}, "homo_lumo_gap_eV": {"r²SCAN+rVV10": 4.71, "HSE06-D3(BJ)": 5.07}}, "the bound molecule": {"bonded_neighbours_Å": {"H114": "O98 0.99", "H117": "O101 0.99", "Si121": "N140 1.75, N131 1.75, C122 1.86, C126 1.87", "N131": "C130 1.46, C132 1.47, Si121 1.75", "N140": "C139 1.46, C141 1.46, Si121 1.75"}, "bader_charges_e": {"H114": 0.6, "H117": 0.6, "Si121": 3.07, "N131": -1.51, "N140": -1.5, "sum over the atoms from the gas": 0.06}, "gap_eV": {"r²SCAN+rVV10": 1.15, "HSE06-D3(BJ)": 2.39}, "dipole_e_Å": 0.5}}, "vibrations": {"method": "r²SCAN+rVV10, harmonic, with imaginary wavenumbers written as negative", "moving_atoms": "C6H20N2Si", "zero_point_energy_less_the_reactants_eV": 0.07, "wavenumbers_per_cm": [3199, 3145, 3120, 3115, 3113, 3106, 3100, 3093, 3080, 3071, 3031, 3026, 3016, 3015, 2993, 2979, 2961, 2948, 2942, 2925, 1514, 1514, 1497, 1494, 1493, 1486, 1477, 1468, 1466, 1457, 1449, 1449, 1440, 1438, 1427, 1424, 1292, 1282, 1271, 1267, 1173, 1168, 1160, 1149, 1123, 1117, 1085, 1080, 1069, 1039, 980, 962, 855, 851, 830, 814, 785, 738, 700, 685, 657, 579, 420, 399, 378, 353, 325, 304, 284, 266, 258, 242, 232, 220, 199, 188, 177, 154, 142, 123, 110, 98, 87, 61, 56, 39, 34]}, "positions_Å": "O98 5.99 8.92 15.02; O101 9.34 6.00 14.93; H114 6.74 8.82 15.64; H117 8.85 6.03 15.78; Si121 7.27 7.16 17.97; C122 5.58 6.72 17.31; H123 5.11 5.93 17.90; H124 4.93 7.59 17.30; H125 5.69 6.38 16.27; C126 7.21 7.37 19.83; H127 6.47 8.11 20.13; H128 8.18 7.68 20.23; H129 6.94 6.42 20.31; C130 9.22 8.88 16.92; N131 7.81 8.65 17.21; C132 7.19 9.86 17.75; H133 9.80 9.16 17.81; H134 9.68 8.01 16.45; H135 9.30 9.71 16.20; H136 7.64 10.18 18.70; H137 6.12 9.71 17.91; H138 7.31 10.68 17.03; C139 7.85 4.52 17.44; N140 8.37 5.88 17.54; C141 9.69 5.85 18.18; H142 6.88 4.51 16.93; H143 7.72 4.04 18.42; H144 8.55 3.90 16.86; H145 10.06 6.86 18.35; H146 10.40 5.34 17.53; H147 9.65 5.33 19.14"}, "reactions": [{"sort": "exchange of its NMe₂ with the face's O–H", "equation": "O–H* + SiMe₂(NMe₂)₂ → O–SiMe₂(NMe₂)* + HNMe₂", "reacting_bonds": {"where_the_path's_search_began": "at an OH bonded to two Cu, with that group's own hydrogen", "bonds_to_form": ["H118–N140", "Si121–O102"], "bonds_to_break": ["O102–H118"], "bonds_free_to_break_or_stay": ["Si121–N140"]}, "outcome": "One saddle was found on the path.", "values": [{"quantity": "barrier, from the bound molecule to the highest saddle", "eV": {"r²SCAN+rVV10": 0.84, "HSE06-D3(BJ)": 0.99, "optB88-vdW": 0.85, "rev-vdW-DF2": 0.84}, "agreement": "The slab's 4 methods with dispersion span 0.15 eV, or 18% of r²SCAN+rVV10's value."}, {"quantity": "energy of the highest saddle, from the reactants apart", "eV": {"r²SCAN+rVV10": -0.23, "HSE06-D3(BJ)": -0.11, "optB88-vdW": -0.26, "rev-vdW-DF2": -0.03}, "agreement": "The slab's 4 methods with dispersion agree on the sign, and span 0.23 eV, or 100% of r²SCAN+rVV10's value."}, {"quantity": "reaction energy with all the products on the surface, from the reactants apart", "eV": {"r²SCAN+rVV10": -1.63, "HSE06-D3(BJ)": -1.81, "optB88-vdW": -1.66, "rev-vdW-DF2": -1.37}, "agreement": "The slab's 4 methods with dispersion agree on the sign, and span 0.44 eV, or 27% of r²SCAN+rVV10's value."}, {"quantity": "reaction energy with the by-product in the gas, from the reactants apart", "eV": {"r²SCAN+rVV10": -1.19, "HSE06-D3(BJ)": -1.33, "optB88-vdW": -1.17, "rev-vdW-DF2": -1.0}, "agreement": "The slab's 4 methods with dispersion agree on the sign, and span 0.33 eV, or 28% of r²SCAN+rVV10's value."}, {"quantity": "desorption energy of the by-product, which includes the surface's relaxation afterwards, with no barrier searched for", "eV": {"r²SCAN+rVV10": 0.44, "HSE06-D3(BJ)": 0.48, "optB88-vdW": 0.49, "rev-vdW-DF2": 0.37}, "agreement": "The slab's 4 methods with dispersion agree on the sign, and span 0.12 eV, or 27% of r²SCAN+rVV10's value."}], "states": [{"state": "the path's start", "is": "a minimum", "energy_eV": -1.02, "lengths_Å": {"H118–N140": 1.69, "Si121–O102": 3.47, "O102–H118": 1.01, "Si121–N140": 1.77}, "bonded_neighbours_Å": {"O102": "H118 1.01, Cu86 1.82, Cu94 1.83", "H118": "O102 1.01", "Si121": "N131 1.71, N140 1.77, C122 1.87, C126 1.87", "N140": "C139 1.46, C141 1.46, Si121 1.77"}, "bader_charges_e": {"O102": -1.21, "H118": 0.61, "Si121": 3.08, "N140": -1.48, "sum over the atoms from the gas": 0.03}, "gap_eV": {"r²SCAN+rVV10": 1.15, "HSE06-D3(BJ)": 2.39}, "dipole_e_Å": 0.35}, {"state": "the saddle", "is": "a saddle", "energy_eV": -0.23, "lengths_Å": {"H118–N140": 1.04, "Si121–O102": 2.31, "O102–H118": 1.78, "Si121–N140": 1.91}, "angles_deg": {"O102–H118–N140": 123, "Si121–N140–H118": 98, "H118–O102–Si121": 67, "N140–Si121–O102": 72}, "imaginary_wavenumber_per_cm": 112, "bonded_neighbours_Å": {"O102": "Cu86 1.80, Cu94 1.81", "H118": "N140 1.04", "Si121": "N131 1.72, N140 1.91, C122 1.87, C126 1.91", "N140": "H118 1.04, C139 1.48, C141 1.48, Si121 1.91"}, "bader_charges_e": {"O102": -1.19, "H118": 0.46, "Si121": 3.04, "N140": -1.34}, "gap_eV": {"r²SCAN+rVV10": 1.14, "HSE06-D3(BJ)": 2.37}, "dipole_e_Å": 0.39}, {"state": "the path's end", "is": "a minimum", "energy_eV": -1.63, "lengths_Å": {"H118–N140": 1.02, "Si121–O102": 1.65, "O102–H118": 5.01, "Si121–N140": 5.15}, "bonded_neighbours_Å": {"O102": "Si121 1.65, Cu94 1.83, Cu86 1.84", "H118": "N140 1.02", "Si121": "O102 1.65, N131 1.74, C126 1.85, C122 1.87", "N140": "H118 1.02, C141 1.45, C139 1.45"}, "bader_charges_e": {"O102": -1.45, "H118": 0.35, "Si121": 3.11, "N140": -1.04}, "gap_eV": {"r²SCAN+rVV10": 1.16, "HSE06-D3(BJ)": 2.4}, "dipole_e_Å": 0.05}, {"state": "the surface after the step", "is": "a minimum", "lengths_Å": {"Si121–O102": 1.65}, "bonded_neighbours_Å": {"O102": "Si121 1.65, Cu94 1.84, Cu86 1.84", "Si121": "O102 1.65, N131 1.74, C126 1.85, C122 1.87"}, "bader_charges_e": {"O102": -1.45, "Si121": 3.11}, "gap_eV": {"r²SCAN+rVV10": 1.15, "HSE06-D3(BJ)": 2.4}, "band_edges_from_the_vacuum_eV": {"r²SCAN+rVV10": {"highest_filled": -3.95, "lowest_empty": -2.79}, "HSE06-D3(BJ)": {"highest_filled": -4.71, "lowest_empty": -2.31}}, "dipole_e_Å": 0.17}, {"state": "the leaving gas", "is": "a molecule of C₂H₇N", "lengths_Å": {"H118–N140": 1.01}, "bonded_neighbours_Å": {"H118": "N140 1.01", "N140": "H118 1.01, C139 1.45, C141 1.45"}, "bader_charges_e": {"H118": 0.34, "N140": -1.03}, "homo_lumo_gap_eV": {"r²SCAN+rVV10": 5.15, "HSE06-D3(BJ)": 5.61}}], "vibrations_at_its_top": {"method": "r²SCAN+rVV10, harmonic, with imaginary wavenumbers written as negative", "moving_atoms": "C6H19CuN2OSi", "zero_point_energy_less_the_reactants_eV": 0.1, "wavenumbers_per_cm": [3136, 3130, 3125, 3114, 3112, 3091, 3086, 3083, 3076, 3071, 3069, 3032, 3028, 3010, 3000, 2998, 2973, 2938, 2916, 1520, 1506, 1500, 1497, 1493, 1485, 1481, 1474, 1465, 1461, 1459, 1451, 1448, 1442, 1434, 1418, 1411, 1304, 1274, 1264, 1251, 1235, 1192, 1169, 1130, 1125, 1081, 1067, 1037, 1035, 1009, 909, 847, 827, 779, 737, 711, 651, 627, 618, 550, 531, 433, 399, 360, 335, 305, 289, 288, 277, 259, 255, 246, 235, 228, 217, 210, 178, 161, 151, 134, 123, 111, 107, 94, 85, 66, 52, 46, 30, -133]}, "positions_Å": {"the saddle": "Cu86 -0.07 10.33 13.97; Cu94 -0.02 7.59 13.88; O102 -0.05 8.93 15.10; H118 1.40 9.68 15.81; Si121 0.14 8.58 17.38; C122 0.21 6.79 16.86; H123 1.19 6.51 16.47; H124 0.01 6.15 17.73; H125 -0.51 6.56 16.07; C126 0.72 8.43 19.18; H127 1.58 7.75 19.25; H128 -0.08 7.98 19.77; H129 1.01 9.35 19.69; C130 -2.53 8.98 16.73; N131 -1.38 9.38 17.52; C132 -1.78 10.09 18.72; H133 -3.14 9.86 16.49; H134 -2.19 8.54 15.79; H135 -3.16 8.26 17.26; H136 -2.40 10.95 18.45; H137 -0.92 10.46 19.27; H138 -2.38 9.46 19.40; C139 2.94 9.19 17.11; N140 1.58 9.70 16.83; C141 1.41 11.10 17.31; H142 3.68 9.79 16.58; H143 3.01 8.16 16.76; H144 3.13 9.22 18.18; H145 0.41 11.43 17.03; H146 2.16 11.73 16.83; H147 1.51 11.13 18.39", "the surface after the step": "Cu86 -0.09 10.41 13.82; Cu94 -0.07 7.51 13.83; O102 -0.18 8.97 14.95; Si121 -0.09 9.11 16.59; C122 -0.24 7.38 17.28; H123 0.48 6.71 16.80; H124 -0.03 7.37 18.36; H125 -1.24 6.96 17.15; C126 1.51 9.89 17.10; H127 2.33 9.27 16.72; H128 1.61 9.95 18.18; H129 1.64 10.89 16.68; C130 -2.74 9.49 17.10; N131 -1.42 10.11 17.09; C132 -1.28 11.09 18.16; H133 -3.52 10.25 16.97; H134 -2.83 8.78 16.27; H135 -2.94 8.95 18.04; H136 -2.06 11.86 18.07; H137 -0.31 11.59 18.09; H138 -1.37 10.64 19.16"}}, {"sort": "scission of its Si–NMe₂ bond", "equation": "SiMe₂(NMe₂)₂ → SiMe₂(NMe₂)* + NMe₂*, with further changes of bonds", "reacting_bonds": {"where_the_path's_search_began": "with the molecule's Si brought to an OH bonded to two Cu, and its N to a Cu atom bonded to two O, across the bond between those", "bonds_to_form": ["Si121–O102", "N140–Cu86"], "bonds_to_break": ["Si121–N140"], "bonds_free_to_break_or_stay": ["O102–Cu86"]}, "outcome": "Two saddles were found on the path.", "doubts": ["Some of these results are doubtful; see the notes after them."], "values": [{"quantity": "barrier, from the bound molecule to the highest saddle", "eV": {"r²SCAN+rVV10": 1.47, "HSE06-D3(BJ)": 1.64, "optB88-vdW": 1.59, "rev-vdW-DF2": 1.58}, "agreement": "The slab's 4 methods with dispersion span 0.17 eV, or 12% of r²SCAN+rVV10's value."}, {"quantity": "energy of the highest saddle, from the reactants apart", "eV": {"r²SCAN+rVV10": 0.4, "HSE06-D3(BJ)": 0.54, "optB88-vdW": 0.49, "rev-vdW-DF2": 0.71}, "agreement": "The slab's 4 methods with dispersion agree on the sign, and span 0.31 eV, or 77% of r²SCAN+rVV10's value."}, {"quantity": "reaction energy with all the products on the surface, from the reactants apart", "eV": {"r²SCAN+rVV10": -1.73, "HSE06-D3(BJ)": -1.7, "optB88-vdW": -1.69, "rev-vdW-DF2": -1.43}, "agreement": "The slab's 4 methods with dispersion agree on the sign, and span 0.30 eV, or 17% of r²SCAN+rVV10's value."}], "notes": ["Where two minima follow each other on the path, the saddle between them wasn't located. They can differ in conformation or in bonding."], "states": [{"state": "saddle 2", "is": "a saddle", "energy_eV": 0.4, "lengths_Å": {"Si121–O102": 2.1, "N140–Cu86": 1.96, "Si121–N140": 1.92, "O102–Cu86": 2.29}, "angles_deg": {"N140–Si121–O102": 76, "Cu86–O102–Si121": 92, "Si121–N140–Cu86": 109, "O102–Cu86–N140": 71}, "imaginary_wavenumber_per_cm": 45, "bonded_neighbours_Å": {"Cu86": "O75 1.86, N140 1.96, Cu96 2.55", "O102": "H118 0.97, Cu94 1.85, Si121 2.10", "Si121": "N131 1.81, N140 1.92, C126 1.86, C122 1.92, O102 2.10", "N140": "C141 1.48, C139 1.49, Si121 1.92, Cu86 1.96"}, "bader_charges_e": {"Cu86": 0.61, "O102": -1.25, "Si121": 3.03, "N140": -1.33, "sum over the atoms from the gas": 0.13}, "gap_eV": {"r²SCAN+rVV10": 1.16, "HSE06-D3(BJ)": 2.4}, "dipole_e_Å": 0.1, "other_bonds_since_the_reactants": "Cu86–Cu96 formed"}, {"state": "the path's end", "is": "a minimum", "energy_eV": -1.73, "lengths_Å": {"Si121–O102": 1.61, "N140–Cu86": 1.9, "Si121–N140": 3.75, "O102–Cu86": 3.37}, "bonded_neighbours_Å": {"Cu86": "O75 1.83, N140 1.90, Cu91 2.65, Cu96 2.73", "O102": "Si121 1.61, Cu94 1.83", "Si121": "O102 1.61, N131 1.76, C126 1.87, C122 1.87", "N140": "H118 1.04, C139 1.47, C141 1.48, Cu86 1.90"}, "bader_charges_e": {"Cu86": 0.56, "O102": -1.51, "Si121": 3.11, "N140": -1.1, "sum over the atoms from the gas": 0.51}, "gap_eV": {"r²SCAN+rVV10": 1.14, "HSE06-D3(BJ)": 2.37}, "dipole_e_Å": 0.38, "other_bonds_since_the_reactants": "H118–N140 formed, and O102–H118 parted"}], "notes_on_the_results": {"doubts": ["Si121–N140 parted between intermediate 2 and the path's end, where no saddle was located, so the saddles given are those of other parts of the step.", "By the path's end, H118–N140 formed, and O102–H118 parted too. The energies include that."]}}], "rates": {"about": "Rates are by transition-state theory, from each named method's energies on r²SCAN+rVV10's structures, with a value for each temperature. The spread is the range of the methods' logarithms. rev-vdW-DF2 and optB88-vdW are close kin, so their agreement shows little. Gases are ideal, with their translation, rigid rotation, symmetry number and spin. Calculated vibrations are r²SCAN+rVV10's harmonic ones, of the whole molecule and of the surface's light atoms that it engages. A small imaginary one counts as real, and any under 50 cm⁻¹ is raised to that. Estimated vibrations come from a rule of ours, which turns a gas's rigid motions into soft vibrations and is fitted to calculated ones, so their prefactors are only typical ones. On 919 calculated states, most of them outside that fit, it misses the free energy's thermal part by 12% on average (about 13-fold in a rate at 280 °C), and by far more with bulky ligands, so it's shifted to match a like calculated state where there is one. Every site is taken to cover 0.2 nm², to match the calculated one, to ignore its neighbours and to trap each molecule that strikes it while it's empty. Desorption follows from that by detailed balance. “At once” marks a constant over kT/h, about 10¹³ s⁻¹, where this theory fails and no spread is given. A reaction's rate is how fast an unreacted site is converted for good, if that were its only reaction. A product can fall back until its by-product leaves, or until a further step uses it up, which is assumed to take a second. Only the time that a site spends unreacted is counted, so a rate can exceed that step's. The rate includes the wait for a molecule, so it can't exceed the collisions, and methods that all reach that limit may still differ on the barrier. Tunnelling, other conformers and a weakly bound molecule's free gliding are left out, so the spread isn't the whole error. These are single steps on an ideal face, and not rates of growth.", "celsius": [150, 250, 350, 450], "gas_pressure_Pa": 10, "log10_collisions_with_a_site_per_second": [4.3, 4.3, 4.2, 4.2], "the_whole_molecule": {"vibrations": "calculated", "entropy_of_adsorption_J_per_mol_K_at_250_C_and_1_bar": -215, "desorption": {"log10_prefactor_per_second_at_250_C": 19.3, "arrhenius_activation_energy_eV_at_250_C": {"r²SCAN+rVV10": 0.96, "rev-vdW-DF2": 0.77, "optB88-vdW": 1.01, "HSE06-D3(BJ)": 0.99}, "log10_rate_constant_per_second": {"r²SCAN+rVV10": [7.8, 10.0, 11.5, 12.5], "rev-vdW-DF2": [10.1, 11.9, 13.1, "at once"], "optB88-vdW": [7.3, 9.6, 11.1, 12.2], "HSE06-D3(BJ)": [7.4, 9.7, 11.2, 12.3], "spread": [2.8, 2.3, 2.0, null]}}, "log10_share_of_sites_taken_if_it_did_not_react": {"r²SCAN+rVV10": [-3.5, -5.7, -7.2, -8.3], "rev-vdW-DF2": [-5.8, -7.6, -8.8, -9.7], "optB88-vdW": [-3.0, -5.3, -6.9, -8.0], "HSE06-D3(BJ)": [-3.1, -5.4, -7.0, -8.1], "spread": [2.8, 2.3, 1.9, 1.7]}}, "reactions": [{"equation": "O–H* + SiMe₂(NMe₂)₂ → O–SiMe₂(NMe₂)* + HNMe₂", "vibrations": "calculated", "over_its_transition_state_from_the_bound_molecule": {"log10_prefactor_per_second_at_250_C": 12.2, "arrhenius_activation_energy_eV_at_250_C": {"r²SCAN+rVV10": 0.87, "rev-vdW-DF2": 0.88, "optB88-vdW": 0.89, "HSE06-D3(BJ)": 1.03}, "log10_rate_constant_per_second": {"r²SCAN+rVV10": [1.8, 3.8, 5.1, 6.1], "rev-vdW-DF2": [1.7, 3.7, 5.1, 6.1], "optB88-vdW": [1.6, 3.6, 5.0, 6.0], "HSE06-D3(BJ)": [-0.1, 2.3, 3.9, 5.0], "spread": [1.9, 1.5, 1.2, 1.1]}}, "log10_reverse_rate_constant_per_second": {"r²SCAN+rVV10": [-6.7, -3.5, -1.3, 0.3], "rev-vdW-DF2": [-6.0, -2.9, -0.8, 0.7], "optB88-vdW": [-6.7, -3.5, -1.3, 0.3], "HSE06-D3(BJ)": [-10.3, -6.4, -3.7, -1.8], "spread": [4.3, 3.5, 2.9, 2.5]}, "desorption_of_its_by_product": {"log10_prefactor_per_second_at_250_C": 15.8, "arrhenius_activation_energy_eV_at_250_C": {"r²SCAN+rVV10": 0.34, "optB88-vdW": 0.38, "HSE06-D3(BJ)": 0.38}, "log10_rate_constant_per_second": {"r²SCAN+rVV10": [11.7, 12.5, 13.0, "at once"], "rev-vdW-DF2": [12.6, "at once", "at once", "at once"], "optB88-vdW": [11.1, 12.1, 12.6, 13.0], "HSE06-D3(BJ)": [11.3, 12.1, 12.7, 13.1], "spread": [1.5, null, null, null]}}, "log10_chance_that_a_colliding_molecule_reacts_before_it_leaves": {"r²SCAN+rVV10": [-6.0, -6.2, -6.3, -6.4], "rev-vdW-DF2": [-8.4, -8.2, -8.0, -7.8], "optB88-vdW": [-5.7, -6.0, -6.1, -6.2], "HSE06-D3(BJ)": [-7.5, -7.4, -7.4, -7.3], "spread": [2.7, 2.2, 1.9, 1.6]}, "log10_rate_per_site_per_second_if_it_were_the_only_reaction": {"r²SCAN+rVV10": [-1.7, -1.9, -2.1, -2.2], "rev-vdW-DF2": [-4.1, -3.9, -3.8, -3.6], "optB88-vdW": [-1.4, -1.7, -1.9, -2.0], "HSE06-D3(BJ)": [-3.2, -3.1, -3.1, -3.1], "spread": [2.7, 2.2, 1.9, 1.6]}}, {"equation": "SiMe₂(NMe₂)₂ → SiMe₂(NMe₂)* + NMe₂*, with further changes of bonds", "vibrations": "calculated and estimated", "over_its_transition_state_from_the_bound_molecule": {"log10_prefactor_per_second_at_250_C": 12.2, "log10_rate_constant_per_second": {"r²SCAN+rVV10": [-5.7, -2.3, 0.0, 1.7], "rev-vdW-DF2": [-7.0, -3.4, -0.9, 0.9], "optB88-vdW": [-7.2, -3.5, -1.0, 0.8], "HSE06-D3(BJ)": [-7.8, -4.0, -1.4, 0.5], "spread": [2.1, 1.7, 1.4, 1.2]}}, "log10_rate_per_site_per_second_if_it_were_the_only_reaction": {"r²SCAN+rVV10": [-9.2, -8.0, -7.2, -6.6], "rev-vdW-DF2": [-12.8, -11.0, -9.7, -8.8], "optB88-vdW": [-10.2, -8.8, -7.9, -7.2], "HSE06-D3(BJ)": [-10.9, -9.4, -8.4, -7.6], "spread": [3.6, 3.0, 2.5, 2.2]}}]}, "run_times": ["placing of the adsorbate's starts, by geometry alone: 7 s on 4 vCPUs (Intel Xeon).", "relaxations with a learned potential, and not DFT, 2 runs (147 atoms): 2 to 63 s each on one shared H100.", "anneals by molecular dynamics, and relaxations with a learned potential, and not DFT, 3 runs (137 to 147 atoms): 51 to 58 s each on one shared H100.", "search for poses with the learned potential PET-MAD-S 1.6.0 and D3 (147 atoms): 2,412 s on 16 vCPUs (AMD EPYC).", "r²SCAN+rVV10 relaxation, with the learned potential PET-MAD choosing the steps, 13 runs (120 to 147 atoms): 49 to 223 s each on 16 vCPUs (AMD EPYC).", "r²SCAN+rVV10 single point, with a search for lower electronic states, 17 runs (120 to 147 atoms): 110 to 267 s each on 16 vCPUs (AMD EPYC, Intel Xeon).", "r²SCAN+rVV10 relaxation of a molecule in the DFT code, with the learned potential PET-MAD choosing the steps, 2 runs (10 to 27 atoms): 36 to 46 s each on 8 vCPUs (AMD EPYC).", "r²SCAN+rVV10 single point of a molecule in the DFT code, with a search for lower electronic states, 2 runs (10 to 27 atoms): 35 to 49 s each on 8 vCPUs (AMD EPYC).", "search for the step's paths with the learned potential PET-MAD and D3(BJ), 2 runs (147 atoms): 2,536 to 6,962 s each on 16 vCPUs (Intel Xeon).", "first guesses at the step's saddles with the learned potential PET-MAD and D3(BJ), 2 runs (147 atoms): 348 to 579 s each on 16 vCPUs (AMD EPYC, Intel Xeon).", "searches for saddles and their ends with a learned potential, and not DFT, 6 runs (147 atoms): 40 to 544 s each on one shared H100.", "turning groups about their bonds, with no energies, 2 runs: 3 to 5 s each on 4 vCPUs (AMD EPYC).", "checks of the proposed structures with the learned potential PET-MAD and D3(BJ), 2 runs (147 atoms): 378 to 463 s each on 8 vCPUs (AMD EPYC).", "r²SCAN+rVV10 search for saddles and their ends in the DFT code, with the learned potential PET-MAD choosing the steps, 2 runs (147 atoms): 2,483 to 6,466 s each on 16 vCPUs (AMD EPYC).", "rev-vdW-DF2 single point of a molecule in the DFT code, with a search for lower electronic states, 2 runs (10 to 27 atoms): 15 to 28 s each on 8 vCPUs (AMD EPYC).", "optB88-vdW single point of a molecule in the DFT code, with a search for lower electronic states, 2 runs (10 to 27 atoms): 16 to 35 s each on 8 vCPUs (AMD EPYC).", "HSE06-D3(BJ) single point of a molecule in the DFT code, with a search for lower electronic states (27 atoms): 12 s on one H200.", "HSE06-D3(BJ) single point of a molecule in the DFT code, with a search for lower electronic states (10 atoms): 32 s on 8 vCPUs (AMD EPYC).", "rev-vdW-DF2 single point, with a search for lower electronic states, 2 runs (120 to 147 atoms): 61 to 118 s each on 16 vCPUs (AMD EPYC).", "optB88-vdW single point, with a search for lower electronic states, 2 runs (120 to 147 atoms): 51 to 182 s each on 16 vCPUs (AMD EPYC, Intel Xeon).", "HSE06-D3(BJ) single point, with a search for lower electronic states, 2 runs (120 to 147 atoms): 22 to 30 s each on one H200.", "rev-vdW-DF2 single points on 4 structures in the DFT code, with a search for lower electronic states, 2 runs (147 atoms): 435 to 470 s each on 16 vCPUs (AMD EPYC).", "optB88-vdW single points on 4 structures in the DFT code, with a search for lower electronic states, 2 runs (147 atoms): 400 to 490 s each on 16 vCPUs (AMD EPYC).", "HSE06-D3(BJ) single points on 4 structures in the DFT code, with a search for lower electronic states, 2 runs (147 atoms): 106 to 123 s each on one H200.", "r²SCAN+rVV10 force constants by finite differences in the DFT code, 14 runs (120 to 147 atoms): 180 to 1,576 s each on 16 vCPUs (AMD EPYC).", "r²SCAN+rVV10 force constants by finite differences in the DFT code, 2 runs (10 to 27 atoms): 382 to 1,889 s each on 8 vCPUs (AMD EPYC)."]}